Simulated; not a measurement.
{"material": "amorphous As₁₅Ge₉Te₅₆S₂₀", "nominal_atomic_percent": {"As": 15.0, "Ge": 9.0, "S": 20.0, "Te": 56.0}, "how_its_cells_were_made": "A learned potential (a NEP) cooled 6 melts of about 100 atoms (starting temperature 1200 K) at 0.7 K/ps, under 0.3 GPa, and another, PET-MAD, annealed them. VASP, in r²SCAN+rVV10 without spin, then relaxed each glass's atoms and volume at 0 K. The melts were cooled under a load, which was chosen to bring six trial glasses near their measured densities. So fast a quench leaves more disorder than a real glass has, and the composition may really crystallise or unmix.", "cell": "Number 1 of 6. One cell's values scatter about the glass's.", "atoms_in_the_cell": {"As": 14, "Ge": 9, "S": 20, "Te": 55}, "structure": {"method": "A learned potential's quench, last relaxed in r²SCAN+rVV10 by our DFT code.", "cubic_cell_side_angstrom": 14.734, "positions_angstrom": {"As": [[1.91, 8.8, 4.14], [1.12, 3.51, 9.49], [3.29, 11.06, 7.72], [11.0, 10.46, 12.22], [1.61, 14.41, 4.43], [7.17, 11.51, 5.13], [0.47, 8.58, 0.29], [9.52, 10.84, 7.27], [1.1, 5.44, 13.01], [3.52, 0.98, 3.41], [13.59, 9.81, 5.36], [1.79, 3.06, 13.06], [8.2, 7.46, 2.2], [7.59, 6.97, 13.35]], "Ge": [[10.75, 2.31, 7.01], [5.25, 7.84, 3.98], [7.8, 2.88, 8.88], [13.52, 2.08, 5.04], [12.98, 6.44, 2.03], [8.1, 3.6, 5.43], [11.32, 4.7, 4.61], [5.07, 5.04, 4.99], [2.04, 2.96, 5.64]], "S": [[9.15, 1.65, 5.58], [11.46, 4.42, 6.81], [1.01, 10.59, 5.19], [2.64, 3.06, 3.5], [14.71, 3.77, 5.91], [12.4, 6.6, 4.24], [6.47, 8.93, 2.5], [6.21, 3.22, 4.3], [8.93, 12.63, 6.05], [6.4, 6.76, 5.56], [2.04, 0.82, 6.33], [12.1, 2.91, 3.53], [9.19, 4.99, 4.07], [7.75, 4.58, 7.4], [3.98, 9.45, 4.85], [4.03, 6.09, 3.29], [12.48, 0.95, 6.72], [9.98, 2.19, 9.1], [14.45, 0.63, 3.63], [13.31, 8.64, 1.58]], "Te": [[9.95, 10.58, 3.12], [1.05, 14.45, 9.62], [5.34, 13.31, 5.25], [12.16, 0.32, 14.14], [12.45, 6.96, 12.56], [6.15, 1.01, 8.29], [10.24, 7.52, 8.89], [7.3, 4.05, 11.16], [14.3, 8.74, 11.47], [4.09, 3.33, 14.54], [10.21, 9.06, 5.34], [5.98, 6.18, 10.08], [2.32, 9.84, 1.71], [8.63, 11.49, 11.75], [6.05, 9.12, 13.49], [3.36, 6.29, 14.1], [14.07, 2.62, 11.13], [9.47, 2.29, 13.42], [12.53, 11.52, 10.37], [5.34, 12.82, 13.46], [3.28, 0.05, 11.48], [9.01, 13.54, 9.84], [11.66, 14.13, 10.38], [8.68, 2.39, 1.25], [0.58, 5.4, 1.99], [1.06, 7.19, 7.08], [14.63, 10.78, 13.63], [3.6, 4.48, 7.04], [4.95, 12.67, 2.61], [9.17, 14.39, 2.27], [7.99, 8.13, 10.34], [0.82, 12.64, 1.13], [11.63, 11.91, 14.38], [3.39, 2.93, 10.69], [11.73, 5.6, 10.34], [9.16, 8.61, 0.02], [6.2, 14.64, 10.91], [3.34, 11.81, 11.83], [1.31, 5.98, 10.43], [12.36, 12.1, 3.15], [8.91, 12.96, 14.61], [0.27, 2.9, 0.74], [3.0, 8.58, 8.59], [6.96, 9.97, 7.33], [1.19, 11.75, 9.21], [13.6, 8.66, 7.77], [3.67, 8.37, 12.26], [5.15, 11.16, 9.63], [6.98, 5.55, 0.82], [3.45, 0.72, 0.78], [12.37, 3.15, 14.04], [0.13, 14.63, 14.01], [12.67, 12.18, 5.9], [6.33, 0.19, 1.52], [10.99, 5.32, 0.85]]}}, "density": {"method": "The volume that VASP's r²SCAN+rVV10 gave after the learned potential's quench.", "known_error": "It was about 4% under the measured density in 32 chalcogenide glasses and films.", "g_per_cm3": 4.86}, "thermal_conductivity": {"method": "Calculated by the harmonic theory of Allen and Feldman, in r²SCAN+rVV10 without spin, by our plane-wave PAW DFT code. That relaxed the cell's atoms again at its volume, to 0.003 eV/Å, and found its force constants by perturbation theory, at 300 eV and Γ. They were interpolated to 4×4×4 wavevectors. The long-ranged forces of the Born charges are left out in this cell, where the filled and empty levels at that k-point, which may be a defect's, lie within 0.5 eV, and the levels there are smeared by 0.05 eV. A mode's diffusivity sums its couplings to the others by the heat flux, and we gave that sum's delta function a Gaussian's standard deviation of 0.35 meV, which is four spacings of the lower half of the modes. The modes have Bose–Einstein statistics, and the structure is frozen at every temperature. Anharmonicity, the long free paths of sound waves, any electrons' heat and a film's interfaces are left out.", "known_error": "It usually reads low, and it failed its check on changes. For about 35 chalcogenide glasses and films at room temperature, it gave a median of about 0.75 of the measured value, and 0.6 to 1.15 for eight in ten. Most bulk selenides read about 0.7, as did Ge₂Sb₂Te₅, the best-measured film, while one laboratory's films and two Te-rich glasses mostly read high. It followed the changes among bulk Ge–Ga–Se glasses, but among like tellurides it did worse than assuming none. Other temperatures are unchecked, and many such glasses soften or crystallise below 600 K.", "cautions": ["Some of these results are doubtful; see the notes after them."], "at_300_k_w_per_m_k": 0.123, "along_x_y_and_z_at_300_k_w_per_m_k": [0.15, 0.117, 0.102], "by_temperature_w_per_m_k": {"100 K": 0.115, "150 K": 0.12, "200 K": 0.122, "250 K": 0.123, "300 K": 0.123, "400 K": 0.124, "500 K": 0.124, "600 K": 0.124}, "notes_on_the_results": {"cautions": ["In this cell, some interpolated modes away from Γ are imaginary, and are left out."]}}, "run_times": ["r²SCAN+rVV10 relaxation, perturbation theory and Allen–Feldman sums in our DFT code (98 atoms): 864 s on 16 vCPUs (AMD EPYC)."]}